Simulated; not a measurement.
{"film": "amorphous InGaZnO₄ (cooled at 3 K/ps)", "defect": "one added H", "method": "Plane-wave PAW DFT in VASP 6.6.1, with the potentials In_d, Ga_d_GW, Zn, O and H, at 450 eV, in a periodic amorphous cell of about 72 metal atoms, made self-consistent at the one k-point (¼, ¼, ¼). Each run begins with a rough one in PBEsol, which in a charged cell gives a BRMIX warning, as it starts from neutral atoms. Every run is a single point at a structure that r²SCAN relaxed in our DFT code, in a cell that a learned potential had quenched. A defect's structure is a minimum from a search about one site. It needn't be the lowest there, nor its charge the stable one. The cell has one defect for about 100 O, and a uniform background cancels any charge. Its O are matched to the perfect film's by the least movement, which also names any vacant site, and a distance from the defect is from the nearest of that site and its H. r²SCAN and LAK are meta-GGAs, and HSE06 is a screened hybrid. A shift is a core electron's binding energy, as XPS sees it, less its element's mean in the perfect cell. An initial-state shift has no hole, and is that of the depth of r²SCAN's 1s level, for the metals too. A shift with the hole comes from the cost in total energy of taking an electron from one atom's O 1s, In 3d, Ga 2p or Zn 2p shell and out of the cell, while the valence electrons relax, without spin, and the atoms and the other core electrons are held. That cost less the 1s level's depth is set against its mean over eight O, or two atoms of that metal, drawn at random from the perfect cell, and the difference is added to the initial-state shift. A defect's cell is aligned with the perfect one on the levels of the half of the atoms that lie furthest from the defect. The atoms described are any hydroxyl's O, the nearest metal to any H on metal and, where electrons are trapped, the nearby metal or pair of metals whose spheres gain most s electrons in r²SCAN. Beside an H, those must also match the metals that hold the electrons in our DFT code. If that leaves no O or no metal, the most changed one is added, which is that within 4 Å whose 1s level the defect moves most, up or down. In, Ga and Zn count as bonded to O within 2.65, 2.35 and 2.5 Å, and to H within 2.45, 2.2 and 2.25, and H to O within 1.3.", "film's_making": "The film is modelled by 8 cubic, periodic and stoichiometric cells of 168 atoms, with no surface and no hydrogen of their own. A learned potential cooled each from a melt, at 3 K/ps from 1,900 to 700 K, at no pressure. r²SCAN relaxed the cells to zero pressure, though a cube keeps a shear stress of about 1 GPa, and aged them: it put a vacancy (neutral, and +2) or a proton at each O, or a hydride beside each metal atom, relaxed, undid that and relaxed again, and kept any form that was over 0.04 eV lower with no O–O or metal–metal bond. A wider search can still find lower ones. A sputtered or ALD film isn't made so, and its structure may differ.", "known_errors": "An initial-state shift can have the wrong sign beside a defect: in our first 450 or so defects, r²SCAN's hole added 0.4 to 1.0 eV at a hydroxyl, and took 0.3 to 1.0 eV from a metal with trapped electrons, 0.2 ± 0.1 from a hydride's metal and 0.1 ± 0.2 from an O beside a vacancy. Beside a charged defect that was alone, with no free carriers, the shifts would be roughly 0.2 eV higher for each positive charge and lower for each negative one, which can be 100% of them, and that isn't added. The few drawn atoms leave the zero of the shifts with a hole unsure by about 0.04 eV, or 8% of a shift of 0.5 eV. In five defects' cells, a cutoff of 600 eV or four k-points moved r²SCAN's shifts by at most 0.01 eV, or 2% of their mean size. Between gases, such shifts were within about 5% of those of PySCF with all electrons, though each metal had only two or three gases. No larger cell was tried, and no second code has repeated a film.", "lab_check": "Against hydroxyls' measured O 1s shifts in eight crystalline hydroxides and oxyhydroxides, r²SCAN's were 14% (0.16 eV) off on average, mostly too small, which passes our bar of 25%. LAK's and HSE06's were 12% off. In amorphous InGaZnO₄, ZnGa₂O₄ and ZnAl₂O₄, seven separations of O 1s from a metal's line, less the same in that metal's own oxide, were 92% (0.23 eV) off in r²SCAN, which misses that bar, though the sources themselves scatter by 0.1 to 0.3 eV. The shifts of metal–metal bonds in GaSe and InSe had the right sign and were 33% too small, but are too few for a test. No shift at a vacancy or a hydride was checked.", "series": "XPS shifts: added H atoms in amorphous InGaZnO₄ (cooled at 3 K/ps)", "cell": {"name": "cell 8, site 156", "atoms_with_no_defect": "In24 Ga24 Zn24 O96", "side_Å": 12.8, "film's_density_g/cm³": 5.88}, "charge": "−1", "hydrogen_is": "H on metal", "atoms_within_4_Å_of_the_defect_or_described_below,_by_their_numbers_in_this_cell,_xyz_in_Å": "H 168: 0.00 0.00 0.00; Ga 36: 0.83 -0.91 -1.21; Zn 69: -1.20 0.69 1.11; O 84: 0.15 0.70 -2.29; Ga 43: 0.02 2.20 -1.16; O 156: -2.22 -0.94 0.77; O 100: 2.48 -0.15 -0.60; O 126: 0.13 -0.02 2.59; O 134: 1.13 -2.45 -0.02; O 103: -0.64 2.61 0.51; O 101: -0.80 -1.88 -1.84; In 18: -1.18 -2.64 0.32; In 2: -1.83 -0.11 -2.67; In 3: 2.80 -1.54 0.97; O 118: -2.71 1.41 -1.42; O 147: 1.79 2.82 -0.84; In 14: 3.16 1.69 0.51; O 150: 1.89 2.31 2.07; O 95: 1.64 -1.47 -2.97; Ga 47: 0.66 1.60 3.28; O 131: -2.89 1.69 1.62; O 114: -0.66 -2.77 2.48; Ga 35: -0.92 -1.23 3.51", "about_this_form": ["This form came from a search for H on metal, which usually isn't the lowest at this charge: in r²SCAN a hydroxyl beside a metal–metal bond is often lower."], "atoms": [{"line": "O 1s of atom 156", "is": "the most changed O within 4 Å", "neighbours_(and_how_many_O_each_metal_has)": "Zn at 1.96 Å (4 O), In at 2.04 Å (6 O), In at 2.09 Å (6 O)", "from_the_defect_Å": 2.54, "in_the_perfect_film": "Zn at 1.97 Å (4 O), In at 2.10 Å (6 O), In at 2.27 Å (5 O), In at 2.45 Å (6 O)", "moved_from_there_Å": 0.49, "initial-state_shift_in_r²SCAN_eV": -0.92, "of_which_the_change_from_the_perfect_film_eV": -0.76, "shift_with_the_hole_eV": {"r²SCAN": -1.11, "LAK": -1.16, "HSE06": -1.16}}, {"line": "Ga 2p of atom 36", "is": "the nearest metal to an H on metal", "neighbours": "O at 1.92, 1.97, 2.00, 2.02 and 2.06 Å; H at 1.72 Å; nearest metal Ga at 2.96 Å", "from_the_defect_Å": 1.72, "in_the_perfect_film": "O at 1.89, 1.90, 1.92, 1.92 and 2.02 Å; nearest metal Ga at 3.00 Å", "moved_from_there_Å": 0.27, "initial-state_shift_in_r²SCAN_eV": -0.19, "of_which_the_change_from_the_perfect_film_eV": -0.2, "shift_with_the_hole_eV": {"r²SCAN": -0.42, "LAK": -0.42, "HSE06": -0.44}}], "other_atoms_within_4_Å": {"columns": "the atom (and its neighbours), its distance from the defect in Å, its initial-state shift in r²SCAN, and the change in that from the perfect film, in eV", "rows": ["Zn 69 (4 O and 1 H, was 4 O) 1.78 -0.31 -0.19", "O 84 (InGa3, was InGa2) 2.40 0.26 0.05", "Ga 43 (4 O) 2.49 0.22 0.28", "O 100 (In2GaZn) 2.56 -0.17 -0.08", "O 126 (Ga2Zn) 2.60 -0.30 -0.33", "O 134 (In2GaZn) 2.70 -0.16 -0.22", "O 103 (GaZn3) 2.73 -0.32 -0.04", "O 101 (In2Ga2) 2.75 -0.26 -0.06", "In 18 (6 O) 2.90 -0.13 -0.17", "In 2 (6 O, was 5 O) 3.24 -0.17 0.09", "In 3 (5 O) 3.34 0.00 -0.04", "O 118 (In3) 3.36 -0.47 0.04", "O 147 (InGa2, was InGa2Zn) 3.44 0.12 -0.07", "In 14 (6 O) 3.62 -0.12 0.07", "O 150 (InGaZn) 3.63 -0.41 -0.05", "O 95 (InGa3) 3.70 0.07 -0.25", "Ga 47 (4 O) 3.71 -0.40 -0.11", "O 131 (In2Zn2) 3.72 -0.67 -0.08", "O 114 (In2Ga) 3.78 -0.07 -0.26", "Ga 35 (4 O) 3.83 -0.27 -0.27"]}, "initial-state_shifts_in_r²SCAN_of_the_cell's_96_O": {"mean_change_from_the_perfect_film_of_the_13_within_4_Å_eV": -0.16, "greatest_eV": {"here": 0.86, "at_the_same_sites_in_the_perfect_film": 0.76}, "number_over_+0.8_eV": {"here": 1, "at_the_same_sites_in_the_perfect_film": 0}}, "rough_addition_to_the_shifts_beside_the_defect_if_it_were_alone,_with_no_background_or_free_carriers,_as_a_point_charge_in_the_film's_calculated_static_permittivity_eV": -0.2, "mean_seconds_for_one_hole_on_16_vCPUs,_with_the_last_two_starting_from_r²SCAN's_orbitals": {"the start in PBEsol": 285, "r²SCAN": 527, "LAK": 564, "HSE06": 3190}, "run_times": ["r²SCAN ground state, with core levels and field gradients, in VASP, 2 runs (168 to 169 atoms): 405 to 799 s each on 16 vCPUs (AMD EPYC).", "single points with a core hole in r²SCAN, then LAK, then HSE06, in VASP, 2 runs (169 atoms): 4,514 to 4,622 s each on 16 vCPUs (AMD EPYC, Intel Xeon).", "LAK ground state, with core levels and field gradients, in VASP (169 atoms): 1,130 s on 16 vCPUs (AMD EPYC).", "HSE06 ground state, with core levels and field gradients, in VASP (169 atoms): 3,290 s on 16 vCPUs (Intel Xeon)."]}